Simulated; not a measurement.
{"formula": "Y6BiAs2Se3", "space_group": "C2/m", "property": "optical response and colour of a metal", "method": {"name": "r²SCAN+rVV10", "program": "dft", "known_error": "In our tests on 21 metals, its reflectance near 633 nm missed the measured one by 4 percentage points in the median, but by 19 to 28 in copper, TiN and AuAl₂, and in an earlier test by 38 in VN."}, "notes": ["The spectrum is that of independent particles, without local fields or spin–orbit coupling. The free electrons' damping isn't calculated, but taken as 0.1 eV. The transitions between bands are smeared by 0.1 eV, and their lifetimes, which would smooth peaks and dips, are left out.", "A reflectance is a flat surface's at normal incidence, and the colour is that of its mirror reflection in daylight. They and ε are means over polarisations. The film is free-standing and has that mean ε, and the sunlight is AM1.5G. The sphere is far smaller than the wavelength, and a value for a range is a mean over photon energy. The dip is the lowest clear local minimum from 390 to 750 nm, and its place is only rough.", "The lowest plasmon is taken as the first energy at which ε₁ rises through zero with an ε₂ under 2, or under 5 if that zero is sharp. The strongest peak of energy loss can lie far higher."], "values": {"unscreened_plasma_energy_of_free_electrons_eV": 3.68, "least_unscreened_plasma_energy_over_polarisations_eV": 3.0, "polarisation_of_plasmon_and_onset": "in the direction in which the crystal conducts best", "lowest_plasmon_eV": 1.54, "interband_onset_eV": null, "width_of_clear_window_above_plasmon_eV": 0.0, "reflectance_percent": {"450 nm": 30, "550 nm": 23, "633 nm": 19, "650 nm": 18}, "permittivity_at_633_nm": {"ε1": 4.4, "ε2": 3.5}, "dip_in_reflectance": {"wavelength_nm": 730, "reflectance_percent": 14}, "interband_ε2": {"0.5 eV": 48, "0.75 eV": 12, "1 eV": 4.9, "1.25 eV": 2.7, "1.5 eV": 2.1, "2 eV": 3.4, "3 eV": 7.3, "5 eV": 8.4}, "colour_CIELAB": {"L*": 55, "a*": -1, "b*": -11, "C*": 11}, "sunlight_absorbed_by_an_opaque_piece_percent": 57, "daylight_through_a_10_nm_film_percent": 64, "width_of_hyperbolic_range_eV": 0.0, "absorption_of_a_small_sphere_in_water_um2_per_um3": {"400 to 700 nm": 11, "700 to 1350 nm": 21}, "mean_interband_ε2_from_800_to_2500_nm": 10}, "structure": {"cell": {"a": 18.046, "b": 4.139, "c": 8.306, "beta": 102.85}, "sites": [["Y", "4i", 0.1708, 0, 0.5775], ["Y", "4i", 0.1729, 0, 0.1], ["Y", "4i", 0.4946, 0, 0.7334], ["Bi", "2a", 0, 0, 0], ["As", "4i", 0.3324, 0, 0.6644], ["Se", "2c", 0, 0, 0.5], ["Se", "4i", 0.3363, 0, 0.1664]], "relaxed_in": "r²SCAN+rVV10", "starting_structure": "a calculated one from the Alexandria database"}, "ground_state": {"method": "r²SCAN+rVV10", "program": "dft", "energy_above_hull_meV_per_atom": 30, "magnetic_order": "none"}, "notes_on_the_results": {"notes": ["The free electrons' plasma energy is 3.68 eV (4.1 along a, 3.8 along b and 3.0 perpendicular to the ab plane). The plasmon is given for light polarised in the direction in which the crystal conducts best. With the transitions between bands, the lowest plasmon lies at 1.54 eV, where that polarisation's ε₁ rises through zero and ε₂, with the free electrons' part, is 2.2. With such a loss a zero counts only if its width is under a fifth of its energy, and this one's width is 0.28 eV, which depends on the assumed damping.", "Up to 8 eV, the mean ε₂ of the transitions between bands has a local peak of 8.8 at 5.2 eV. For light polarised in the direction in which the crystal conducts best, the ε₂ of the transitions between bands is already over 1 at 0.3 eV, the lowest energy that is looked at, so no onset is given. It is over 1 at the plasmon, so no clear window, in which it would stay under 1, opens there.", "At 633 nm, depending on the polarisation, the reflectance runs from 17 to 23%, a contrast of 6 points.", "Between 0.5 and 5 eV, a small sphere of it in water absorbs with its most prominent peak at 1.39 eV, where its cross-section for each volume is 53 μm² per μm³ and ε is −2.9 + 2.4i for the polarisation that absorbs most. The sphere's plasmon needs ε₁ near −3.5 and a small ε₂.", "From 6.19 eV to 6.90 eV, ε₁ is negative for one polarisation and positive for another, and that is the widest of several such stretches. But to count as hyperbolic it has to be larger in size than ε₂ in both, and no such range is 0.05 eV wide. Within that stretch it comes nearest at 6.65 eV, where ε is −1.1 + 7.6i along b and 1.1 + 7.5i at 37° from c."]}, "run_times": {"this_property": ["r²SCAN+rVV10 single point with independent-particle optics (12 atoms, 240 k-points, 120-point k-mesh for the optics, 195 bands, k·p interpolation between the k-points): 62 s on 16 vCPUs (AMD EPYC)."]}}